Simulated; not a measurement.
{"formula": "Zr", "space_group": "P6_3/mmc", "property": "surface energy and work function", "of": {"face": "(0 0 0 1)", "termination": "Zr, with Zr at 2.58 Å beneath it as cut"}, "method": {"name": "r²SCAN on a slab", "program": "dft", "known_error": "In our r²SCAN tests, work functions were 0.2 eV too low on average and up to 0.7 (37 faces of 16 crystals), and five elements' mean surface energies within 21% of measurement; compounds' are untested."}, "notes": ["The surface stress is rough: in our test on one face of a metal, it went from 0.8 to 1.9 N/m with the mesh and the thickness.", "The cut breaks 32.9 Zr–Zr (3.19 Å) bonds per nm², for the two new faces together.", "The slab is bare and stoichiometric. A learned potential (PET-OMat) chose its cut and starting positions, from which r²SCAN relaxed it. A reconstruction may have been missed, and no other thickness was tried."], "structure": {"cell": {"a": 3.246, "c": 5.153}, "sites": [["Zr", "2c", "1/3", "2/3", 0.25]], "relaxed_in": "r²SCAN", "starting_structure": "a measured one from the Crystallography Open Database", "slab": {"atoms": 6, "thickness_A": 15.5, "surface_cell": {"a": 3.25, "b": 3.25, "gamma": 120.0}}}, "values": {"surface_energy_J_per_m2": 1.76, "work_function_eV": 4.24, "tensile_surface_stress_averaged_over_directions_N_per_m": 1.1, "outer_atoms_move_out_from_slab_middle_A": {"Zr": -0.1}}, "measured": ["The measured work function is 4.05 ± 0.1 eV, at room temperature, by photoelectric yield, on a polycrystalline film (Eastman, Physical Review B, 1970).", "A measured value depends on the face, and on how clean and flat the surface was.", "Measured on Zr (α (hcp), P63/mmc): mean surface energy 1.9 J/m².", "Measured on Zr (P63/mmc): work function 4 eV (polycrystal, preferred literature value).", "Measured on Zr (P63/mmc): work function 4.05 eV (thermionic)."], "ground_state": {"method": "r²SCAN", "program": "dft", "energy_above_hull_meV_per_atom": 12, "magnetic_order": "none"}, "notes_on_the_results": {"notes": ["The remaining notes are on the crystal's structure and ground state.", "r²SCAN puts another form of this element lower, and its energy above the hull is measured from that."]}, "run_times": {"this_property": ["The learned potential PET-OMat, first guess at the structure, which DFT may not use (2 atoms): 10 s on 4 vCPUs (AMD EPYC).", "The learned potential PET-OMat, screening and relaxations of candidate slabs, 3 runs (at most 112 atoms): from 16 s (1 face) to 74 s (12 faces) on 16 vCPUs, summing to 1.8 min.", "r²SCAN relaxation in a fixed cell, 3 runs (cell with vacuum): from 18 s (6 atoms, 144 k-points, 8 steps) to 46 s (12 atoms, 72 k-points, 5 steps) on 16 vCPUs (AMD EPYC), summing to 93 s.", "r²SCAN single point, 2 runs (12 atoms, cell with vacuum): 10 s (187 k-points) and 21 s (153 k-points) on 16 vCPUs (AMD EPYC).", "r²SCAN single point, 4 runs: from 2 s (2 atoms, 3,757 k-points) to 16 s (2 atoms, 4,488 k-points) on 4 vCPUs (AMD EPYC), summing to 42 s.", "Together these used 66 vCPU-minutes.", "These runs were for 3 cuts of its faces together."]}}